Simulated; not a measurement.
{"formula": "ZnSiP2", "space_group": "I-42d", "property": "core-level shift in X-ray photoemission", "of": {"line": "Zn 2p", "reference": "zinc, in space group 194"}, "method": {"name": "r²SCAN without spin–orbit coupling, with a core electron taken out of one atom in a supercell of 64 atoms, and the valence electrons relaxed (ΔSCF). Our own script subtracts the reference crystal's result", "program": "VASP 6.6.1, with our DFT code and pydefect 0.10.1 for a charged supercell's images", "known_error": "In our tests on 31 lines of mostly covalent crystals with a gap and no oxygen or halogen, it missed the measured shifts by 0.3 eV on average, usually too high, and by about 0.9 in diamond, AlN and ZnS, while in ionic oxides most shifts were about 1 eV too high."}, "notes": ["The hole leaves the supercell charged. The screening part includes a correction of +0.20 eV for its periodic images, with the electrons' permittivity of 9.5 to 9.6 that our DFT code gives in r²SCAN.", "Counted from the valence band's top, as the known error's measurements of such crystals are too, a shift tells as much of that top as of the atom's charge. Counted from the Fermi level, as most spectra are, the line would lie higher by up to that top's real distance from the conduction band. The top is r²SCAN's, whose error differs between kinds of state, so a small shift between two crystals with unlike tops may be the functional's.", "A positive shift is a higher binding energy than the reference's. The initial-state part is from the level's depth in the ground state, and the screening part is positive where the hole is screened less well than in the reference. Satellites, vibrations and surfaces are left out.", "The level's depth is from the crystal's own cell, and the screening part from two runs of the supercell with the same settings, with the hole and without. There the hole's atom is a species of its own, and the others may have softer PAW files.", "The reference was calculated at its measured structure.", "The remaining notes are on the crystal's structure and ground state.", "The gap in r²SCAN is typically 20 to 30% too narrow, by our tests."], "structure": {"cell": {"a": 5.378, "c": 10.466}, "sites": [["Zn", "4a", 0, 0, 0], ["Si", "4b", 0, 0, 0.5], ["P", "8d", 0.2668, 0.25, 0.125]], "relaxed_in": "r²SCAN", "starting_structure": "a calculated one from the Open Quantum Materials Database"}, "values": {"binding_energy_from_the_valence_band_top_eV": 1021.21, "binding_energy_shift_eV": -0.59, "initial_state_part_eV": -1.16, "screening_part_eV": 0.56, "counted_from": "the valence band's top", "reference_counted_from": "the Fermi level"}, "ground_state": {"method": "r²SCAN", "program": "our DFT code", "energy_above_hull_meV_per_atom": 0, "magnetic_order": "none"}, "run_times": {"this_property": ["Our DFT code, r²SCAN DFPT permittivity and Born charges with their ground state (8 atoms, 147 k-points, 147-point k-mesh for the density and further k-points of its own for the field's response): 14 s on 16 vCPUs (AMD EPYC).", "pydefect, image-charge correction: 1 s on 4 vCPUs (AMD EPYC).", "Its runs, timed or not, include those on its reference."]}}